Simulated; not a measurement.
{"material": "amorphous SiO₂/largely crystalline HfO₂ with an oxide layer of 50% Li and 50% Ti", "family": "dipole layers between amorphous silica and largely crystalline hafnia", "design": {"dopant": "Li", "codopant": "Ti", "share": 50}, "added_cations_1e14_per_cm2": {"Li": 3.63, "Ti": 3.63}, "method": "Learned potentials made this structure. NEP89 quenched the two films, and PET-MAD relaxed them, and then, with every mass set to 25 u, melted the middle of the stack at 5000 K, held it at 3200 K for 4.5 ps, cooled it to 1400 K in 9 ps and then to 100 K, and relaxed it. r²SCAN at 500 eV (PAW, Γ point, dipole correction) then relaxed it for up to 12 steps, towards 0.12 eV/Å. Atoms tagged 0 stayed where the potentials put them, and those tagged 2 moved as one body. The undoped stacks' and crystalline oxides' values were calculated beforehand in the DFT code, with the same PAW files. A threshold shift is the vacuum step of a blank, which is the same stack with a layer of HfO₂, less this stack's.", "check_against_measurements": "This method missed its check: for six elements, differences between mean shifts were 0.32 V off, where 0.25 was allowed and predicting no change gives 0.44. That supports a large change's direction, and not its size. The other quantities are unchecked. No measured shift was compared for Li. Measured with Ti alone, in other stacks: about +0.25 V for 1 nm of its oxide (Maeng et al., Applied Physics Letters 96, 082905, 2010).", "limits": "There is no silicon channel, gate metal or fixed charge, and the layer was put at the interface by hand. The potentials have no explicit long-range electrostatics. PET-MAD's energies favour large dipoles more than r²SCAN's do, so it probably exaggerates differences between layers. The slab's free faces can set its gap. The melt's height is fixed by an assumed volume for each oxide, which the added thickness mostly repeats.", "note": "This is one small glass. Its step scatters from glass to glass by 0.6 to 1.2 V, depending on the layer, so only the mean of many is a prediction. A state's shares are as the DFT code divides it among the atoms, and another division would give other shares.", "zero_of_the_shifts": "The blank only adds HfO₂ to HfO₂, which should shift nothing, yet its vacuum step lies 0.26 ± 0.05 V from that of the stack with no layer, for an unknown cause. So the zero of these shifts is unsure by about that much, and those from the blank were mostly more negative than the measured ones.", "threshold_shift_of_all_cells_V": {"mean": -0.652, "standard_error": 0.075, "cells": 128, "mean_from_the_stack_with_no_layer": -0.387}, "r2SCAN": {"vacuum_step_hafnia_less_silica_eV": -1.306, "slab_gap_eV": 2.993, "highest_filled_state_shares": {"O": 0.94, "Si": 0.01, "Hf": 0.02, "Li": 0.01, "Ti": 0.03}, "lowest_empty_state_shares": {"O": 0.19, "Si": 0.01, "Hf": 0.02, "Li": 0.01, "Ti": 0.78}, "threshold_shift_V": -0.369, "largest_force_left_eV_per_angstrom": 0.055, "dopants": {"Li": {"effective_coordination_number": 3.39, "oxygen_bond_angstrom": 1.987, "share_of_its_oxygens_on_Si": 0.47, "share_of_its_oxygens_on_Hf": 0.6}, "Ti": {"effective_coordination_number": 4.04, "oxygen_bond_angstrom": 1.842, "share_of_its_oxygens_on_Si": 0.33, "share_of_its_oxygens_on_Hf": 0.67}}, "Si_O_Si_bridges": 43, "oxygens_on_one_Si": 10, "O_O_bonds": 0}, "structure_from_the_learned_potentials": {"cell_angstrom": [10.5, 10.5, 28.0], "elements": "O O O Si O O O Si Si Si O O O O Si O O O O O O O O O O Si Si O O O Si Si O Si O O Si O O O Si Si Si O Si O O Si O O O O O O O O Si O Si O O Si Si O Si O Si Si O Si O O O Hf O O Hf O O Hf O O O Hf O O Hf Hf Hf O O Hf Hf O O O Hf Hf O O O O O O O Hf O Hf Hf Hf O O O O O O O Hf O O Hf O O Hf O Hf O O O Hf Hf O Hf O O O O O O O O Hf Hf O O Li Li O O O O O Li Ti Ti O Ti O Li Ti O O", "tags": "100111011010110110000010100110101110001000001010011100100010110000110111221221111112122221112211212222122111121212221111221121111111212112222121111111111111111111", "positions_angstrom": [[7.604, 3.151, 11.94], [8.244, 7.063, 5.003], [1.873, 1.411, 6.822], [3.653, 7.043, 11.034], [8.769, 0.767, 12.575], [2.585, 6.387, 9.966], [1.326, 9.439, 7.091], [6.699, 6.538, 10.543], [9.945, 2.698, 9.449], [7.905, 9.722, 8.298], [5.004, 3.493, 12.575], [9.821, 8.393, 6.281], [5.16, 7.191, 10.387], [2.686, 1.027, 11.429], [4.308, 3.884, 6.211], [3.023, 8.574, 11.475], [8.883, 1.701, 10.12], [9.495, 9.501, 8.628], [7.973, 9.884, 5.087], [5.726, 4.216, 5.488], [7.394, 2.097, 5.355], [3.8, 10.243, 7.316], [10.383, 7.115, 12.174], [7.485, 3.846, 7.404], [7.332, 5.909, 9.154], [7.238, 3.66, 5.791], [0.405, 1.994, 6.571], [0.76, 2.652, 10.394], [5.703, 3.415, 9.974], [1.698, 5.361, 7.558], [6.102, 10.083, 10.842], [2.68, 9.256, 7.939], [3.165, 3.612, 10.303], [3.098, 10.061, 10.716], [6.385, 5.354, 11.594], [7.784, 0.582, 7.417], [1.443, 4.853, 6.027], [3.001, 4.612, 5.517], [7.751, 7.414, 11.369], [8.394, 4.509, 5.013], [8.338, 4.94, 8.262], [3.43, 1.327, 7.212], [1.965, 6.646, 8.497], [0.536, 7.417, 8.554], [5.576, 9.887, 13.823], [4.382, 4.26, 7.815], [9.345, 4.2, 9.306], [0.031, 8.687, 7.684], [7.431, 8.528, 7.26], [2.215, 9.832, 9.396], [6.561, 1.093, 11.111], [6.045, 9.418, 12.318], [0.649, 3.451, 5.934], [0.347, 5.81, 5.224], [7.056, 9.548, 9.653], [4.195, 2.248, 6.124], [9.213, 5.822, 5.539], [9.158, 5.789, 7.166], [6.182, 3.793, 11.493], [9.852, 1.128, 5.691], [3.481, 6.125, 12.356], [2.166, 2.656, 11.166], [8.248, 0.815, 5.863], [3.086, 7.684, 7.878], [8.273, 8.459, 5.844], [10.147, 2.132, 7.967], [7.505, 8.149, 15.402], [4.3, 3.35, 9.172], [3.798, 1.894, 8.684], [8.023, 1.655, 11.47], [10.028, 2.716, 14.357], [4.619, 10.181, 10.249], [9.209, 1.014, 20.722], [5.286, 9.85, 21.422], [4.763, 3.882, 16.885], [4.012, 2.708, 22.62], [5.485, 6.171, 21.11], [0.248, 9.98, 18.768], [9.903, 5.77, 19.042], [3.657, 3.914, 18.518], [8.7, 2.965, 17.501], [7.32, 5.527, 17.785], [2.272, 7.387, 16.944], [2.905, 7.733, 22.366], [1.618, 10.0, 16.17], [1.117, 4.384, 20.927], [5.379, 2.638, 21.08], [7.839, 0.971, 22.258], [0.448, 6.38, 20.91], [6.798, 9.534, 14.857], [5.678, 2.701, 19.008], [4.819, 0.63, 18.567], [2.665, 4.386, 22.229], [3.466, 9.688, 22.815], [8.793, 3.698, 20.347], [9.421, 7.967, 20.185], [0.047, 2.582, 21.187], [0.2, 8.78, 15.635], [6.085, 8.119, 21.911], [6.934, 5.958, 22.607], [3.872, 4.291, 20.584], [6.4, 4.356, 20.703], [7.61, 2.037, 15.003], [8.799, 9.492, 22.22], [1.211, 8.328, 21.457], [0.876, 6.118, 17.655], [0.511, 2.305, 19.113], [3.633, 7.809, 18.557], [7.494, 3.782, 18.791], [8.06, 7.592, 21.781], [10.207, 4.798, 16.403], [9.208, 2.641, 22.739], [8.823, 5.29, 13.679], [1.534, 2.716, 22.792], [1.636, 6.142, 22.671], [1.189, 0.725, 21.251], [4.618, 5.887, 18.606], [8.456, 7.169, 18.451], [4.261, 9.048, 14.184], [6.652, 4.239, 15.416], [10.297, 9.821, 20.658], [3.939, 7.761, 20.708], [3.207, 9.832, 18.296], [5.575, 5.757, 16.494], [6.223, 0.028, 22.997], [8.708, 4.081, 15.157], [5.708, 1.016, 16.842], [0.922, 2.044, 16.534], [5.451, 9.404, 19.348], [3.336, 7.647, 15.189], [1.604, 0.562, 17.841], [7.185, 6.894, 20.048], [7.971, 4.284, 22.105], [3.204, 1.92, 18.306], [6.502, 0.909, 20.693], [1.874, 6.764, 19.348], [7.673, 8.428, 17.01], [6.733, 2.723, 22.588], [9.364, 6.017, 22.117], [3.889, 0.911, 20.744], [4.09, 5.999, 22.629], [5.565, 2.468, 15.443], [2.765, 1.107, 22.39], [1.838, 4.331, 17.832], [3.703, 3.08, 14.662], [1.544, 7.537, 12.591], [1.444, 2.674, 14.752], [2.207, 3.332, 12.644], [6.667, 6.829, 15.145], [4.706, 7.671, 16.774], [1.479, 7.835, 14.424], [8.9, 8.012, 14.516], [7.38, 0.023, 16.498], [3.659, 4.443, 13.43], [0.151, 3.199, 17.589], [10.064, 7.586, 17.122], [8.874, 6.925, 12.829], [3.985, 5.748, 14.92], [3.942, 1.82, 13.048], [9.046, 1.208, 14.336], [9.494, 10.405, 15.473], [5.279, 0.968, 13.964]]}, "structure_after_r2SCAN": {"cell_angstrom": [10.5, 10.5, 28.0], "elements": "O O O Si O O O Si Si Si O O O O Si O O O O O O O O O O Si Si O O O Si Si O Si O O Si O O O Si Si Si O Si O O Si O O O O O O O O Si O Si O O Si Si O Si O Si Si O Si O O O Hf O O Hf O O Hf O O O Hf O O Hf Hf Hf O O Hf Hf O O O Hf Hf O O O O O O O Hf O Hf Hf Hf O O O O O O O Hf O O Hf O O Hf O Hf O O O Hf Hf O Hf O O O O O O O O Hf Hf O O Li Li O O O O O Li Ti Ti O Ti O Li Ti O O", "tags": "100111011010110110000010100110101110001000001010011100100010110000110111221221111112122221112211212222122111121212221111221121111111212112222121111111111111111111", "positions_angstrom": [[7.593, 3.069, 11.942], [8.244, 7.063, 5.003], [1.873, 1.411, 6.822], [3.659, 6.997, 11.042], [8.724, 0.623, 12.463], [2.596, 6.36, 9.958], [1.326, 9.439, 7.091], [6.709, 6.488, 10.555], [9.925, 2.688, 9.444], [7.905, 9.722, 8.298], [4.998, 3.389, 12.526], [9.821, 8.393, 6.281], [5.168, 7.127, 10.401], [2.685, 0.991, 11.419], [4.308, 3.884, 6.211], [3.025, 8.533, 11.461], [8.838, 1.692, 10.072], [9.495, 9.501, 8.628], [7.973, 9.884, 5.087], [5.726, 4.216, 5.488], [7.394, 2.097, 5.355], [3.8, 10.243, 7.316], [10.433, 6.919, 12.042], [7.485, 3.846, 7.404], [7.322, 5.884, 9.149], [7.238, 3.66, 5.791], [0.405, 1.994, 6.571], [0.736, 2.606, 10.395], [5.705, 3.417, 9.955], [1.698, 5.361, 7.558], [6.075, 10.042, 10.794], [2.68, 9.256, 7.939], [3.147, 3.59, 10.298], [3.084, 10.017, 10.707], [6.418, 5.301, 11.615], [7.784, 0.582, 7.417], [1.443, 4.853, 6.027], [3.001, 4.612, 5.517], [7.789, 7.35, 11.351], [8.394, 4.509, 5.013], [8.338, 4.94, 8.262], [3.43, 1.327, 7.212], [1.965, 6.646, 8.497], [0.536, 7.417, 8.554], [5.626, 9.748, 13.751], [4.382, 4.26, 7.815], [9.347, 4.198, 9.305], [0.031, 8.687, 7.684], [7.431, 8.528, 7.26], [2.192, 9.819, 9.392], [6.506, 1.06, 11.054], [6.055, 9.322, 12.231], [0.649, 3.451, 5.934], [0.347, 5.81, 5.224], [7.049, 9.513, 9.63], [4.195, 2.248, 6.124], [9.213, 5.822, 5.539], [9.158, 5.789, 7.166], [6.188, 3.742, 11.483], [9.852, 1.128, 5.691], [3.473, 6.102, 12.378], [2.148, 2.62, 11.152], [8.248, 0.815, 5.863], [3.086, 7.684, 7.878], [8.273, 8.459, 5.844], [10.147, 2.132, 7.967], [7.579, 7.981, 15.276], [4.294, 3.348, 9.172], [3.798, 1.894, 8.684], [7.983, 1.584, 11.42], [10.072, 2.522, 14.23], [4.594, 10.124, 10.2], [9.319, 0.751, 20.586], [5.395, 9.588, 21.287], [4.904, 3.683, 16.787], [4.121, 2.445, 22.485], [5.594, 5.908, 20.975], [0.347, 9.747, 18.637], [10.004, 5.521, 18.901], [3.759, 3.704, 18.389], [8.794, 2.789, 17.362], [7.454, 5.312, 17.609], [2.375, 7.191, 16.836], [3.014, 7.47, 22.231], [1.701, 9.817, 16.06], [1.227, 4.121, 20.792], [5.488, 2.375, 20.944], [7.948, 0.708, 22.123], [0.557, 6.117, 20.774], [6.88, 9.375, 14.738], [5.809, 2.448, 18.876], [4.912, 0.394, 18.434], [2.774, 4.124, 22.094], [3.575, 9.425, 22.68], [8.902, 3.44, 20.211], [9.52, 7.72, 20.048], [0.156, 2.319, 21.052], [0.27, 8.603, 15.554], [6.194, 7.856, 21.776], [7.043, 5.696, 22.472], [3.981, 4.028, 20.449], [6.509, 4.093, 20.568], [7.675, 1.819, 14.958], [8.908, 9.229, 22.085], [1.32, 8.066, 21.322], [0.993, 5.91, 17.532], [0.62, 2.054, 18.969], [3.746, 7.602, 18.433], [7.594, 3.576, 18.663], [8.169, 7.33, 21.646], [10.332, 4.586, 16.265], [9.317, 2.378, 22.604], [8.932, 5.111, 13.605], [1.644, 2.454, 22.657], [1.745, 5.879, 22.536], [1.298, 0.462, 21.116], [4.756, 5.673, 18.491], [8.563, 6.944, 18.316], [4.33, 8.896, 14.127], [6.724, 4.055, 15.239], [10.406, 9.558, 20.523], [4.048, 7.498, 20.573], [3.289, 9.621, 18.18], [5.69, 5.576, 16.376], [6.332, -0.235, 22.862], [8.794, 3.886, 15.06], [5.778, 0.805, 16.706], [1.023, 1.851, 16.397], [5.526, 9.143, 19.2], [3.405, 7.46, 15.071], [1.696, 0.365, 17.734], [7.307, 6.601, 19.92], [8.081, 4.021, 21.97], [3.32, 1.714, 18.188], [6.612, 0.647, 20.558], [1.984, 6.514, 19.231], [7.772, 8.23, 16.885], [6.842, 2.46, 22.453], [9.473, 5.754, 21.982], [3.998, 0.649, 20.609], [4.2, 5.736, 22.494], [5.635, 2.298, 15.349], [2.874, 0.844, 22.255], [1.953, 4.114, 17.697], [3.721, 2.911, 14.598], [1.568, 7.374, 12.526], [1.478, 2.546, 14.615], [2.17, 3.28, 12.634], [6.738, 6.664, 14.994], [4.801, 7.468, 16.646], [1.534, 7.656, 14.34], [8.989, 7.845, 14.415], [7.482, -0.114, 16.363], [3.663, 4.308, 13.428], [0.264, 2.994, 17.46], [10.168, 7.366, 17.017], [8.945, 6.746, 12.751], [4.05, 5.544, 14.872], [3.948, 1.681, 13.004], [9.084, 1.017, 14.226], [9.573, 10.231, 15.368], [5.321, 0.828, 13.871]]}, "run_times": ["melt and quench of 2 cells with the learned potential PET-MAD, 64 runs (162 atoms): 2,114 to 5,623 s each on 4 vCPUs (AMD EPYC, Intel Xeon).", "r²SCAN relaxation, 128 runs (162 atoms): 72 to 1,006 s each on 16 vCPUs (AMD EPYC, Intel Xeon).", "HSE06 single point, 4 runs (162 atoms): 407 to 1,090 s each on 16 vCPUs (AMD EPYC, Intel Xeon)."]}